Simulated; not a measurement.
{"formula": "CaGd2O4", "space_group": "Pnma", "property": "relaxed structure and formation energy", "method": {"name": "r²SCAN", "program": "dft", "known_error": "On oxides and halides in our tests, it missed measured formation enthalpies by 0.07 eV per atom and volumes by 1% on average. Its competing phases and elements may have used any of our builds. Put on one zero, their energies agreed within 0.13 meV per atom in nine of ten, but about one magnetic run in fifty ended in another state."}, "notes": ["A learned potential took the relaxation's first steps, and DFT finished it. No distortion of lower symmetry was looked for, except any that an order of spins or orbitals brings, so the crystal may be unstable against one.", "The hull is built from a list of measured and predicted phases of these elements, in the same method. Most of those were relaxed by a learned potential and then loosely by DFT, which in a few left the potential's cell as it was.", "A label such as Gd1 counts that element's sites, in the structure's order.", "The formation energy is relative to fcc Ca, ferromagnetic hcp Gd and O₂ molecules.", "The relaxed crystal is itself among the listed phases, one from the Materials Project.", "The gap in r²SCAN is typically 20 to 30% too narrow, by our tests.", "r²SCAN can choose the wrong magnetic order, or give one to a crystal that really has none."], "values": {"formation_energy_eV_per_atom": -3.503, "energy_above_hull_meV_per_atom": 75, "cohesive_energy_eV_per_atom": 6.57, "band_gap_eV": 3.83, "gap_is_direct": true, "least_direct_gap_eV": 3.83, "density_g_per_cm3": 7.02, "volume_Å3_per_atom": 14.15, "magnetic_order": "antiferromagnetic", "kind_of_order_is_decided_in_this_method": true, "net_moment_μB_per_formula_unit": 0.0, "dimensions_of_bonding": 3, "is_polar": false, "nearest_neighbours_Å": {"Gd–O": 2.19, "Ca–O": 2.42}, "neighbours": {"Ca": "8 O (7 at 2.42 to 2.57 and 1 at 3.08 Å)", "Gd1": "6 O (2 at 2.19, 1 at 2.23 and 3 at 2.43 Å) [GdO₆ octahedron, uneven bonds, angles 83 to 103°]", "Gd2": "7 O (6 at 2.28 to 2.37 and 1 at 2.84 Å)", "O1": "3 Gd (2 at 2.19 and 1 at 2.28 Å) and 2 Ca at 2.42 and 3.08 Å", "O2": "3 Gd (1 at 2.32 and 2 at 2.37 Å) and 2 Ca at 2.56 Å", "O3": "3 Gd (1 at 2.23 and 2 at 2.36 Å) and 2 Ca at 2.56 Å", "O4": "4 Gd (3 at 2.43 and 1 at 2.84 Å) and 2 Ca at 2.57 Å"}, "shortest_distances_of_other_pairs_Å": {"Ca–Gd": 3.27, "Ca–Ca": 3.44, "Gd–Gd": 3.44}, "lowest_mixture_of_other_formulas": [{"formula": "Gd2O3", "space_group": "Ia-3", "share_of_atoms": 0.714, "formation_energy_eV_per_atom": -3.722, "structure_is_from": "the Materials Project"}, {"formula": "CaO", "space_group": "Fm-3m", "share_of_atoms": 0.286, "formation_energy_eV_per_atom": -3.219, "structure_is_from": "the Materials Project"}], "energy_above_that_mixture_meV_per_atom": 75}, "structure": {"cell": {"a": 9.758, "b": 3.44, "c": 11.807}, "sites": [["Ca", "4c", 0.2537, 0.25, 0.1467], ["Gd", "4c", 0.0646, 0.25, 0.8828], ["Gd", "4c", 0.0984, 0.25, 0.3919], ["O", "4c", 0.0182, 0.25, 0.2101], ["O", "4c", 0.0661, 0.25, 0.5868], ["O", "4c", 0.2728, 0.25, 0.8055], ["O", "4c", 0.3519, 0.25, 0.5109]], "relaxed_in": "r²SCAN", "before_relaxation": {"source": "a calculated one from the Alexandria database", "space_group": "Pnma", "cell": {"a": 9.967, "b": 3.445, "c": 11.942}, "sites": [["Ca", "4c", 0.2452, 0.25, 0.1445], ["Gd", "4c", 0.0711, 0.25, 0.8849], ["Gd", "4c", 0.0886, 0.25, 0.3887], ["O", "4c", 0.0121, 0.25, 0.209], ["O", "4c", 0.0722, 0.25, 0.5848], ["O", "4c", 0.2789, 0.25, 0.8098], ["O", "4c", 0.3591, 0.25, 0.5159]]}}, "notes_on_the_results": {"notes": ["Through its 8 O, Ca shares faces with 2 Ca and 2 Gd, edges with 7 Gd, and corners with 2 Ca and 6 Gd. Through its 6 O, Gd1 shares edges with 5 Ca and 6 Gd, and corners with 2 Ca and 3 Gd (Gd–O–Gd 127 to 178°). Through its 7 O, Gd2 shares faces with 2 Ca, edges with 2 Ca and 6 Gd, and corners with 4 Ca and 3 Gd.", "Another structure of this formula, one from the Materials Project in space group Fd-3m, lies 4 meV per atom above the crystal, which counts as a tie, and its volume is about 16% larger.", "The band gap is direct, at Γ. The valence bands are as high at the zone-boundary point k = (0, 0, 0.5), to within 0.01 eV. Here k is in the reciprocal axes of the conventional cell."]}, "run_times": {"relaxation_and_ground_state": ["The learned potential PET-OMat, first guess at the structure, which DFT may not use (28 atoms): 10 s on 4 vCPUs (AMD EPYC).", "r²SCAN single point, 11 runs (28 atoms, 24 k-points, spin-polarised): from 29 s to 42 s (both of those: light settings) on 4 vCPUs (AMD EPYC), summing to 6.7 min.", "r²SCAN single point, 46 runs (spin-polarised): from 11 s (28 atoms, 24 k-points, light settings) to 35 s (28 atoms, 96 k-points) on 16 vCPUs, summing to 13 min.", "r²SCAN relaxation (28 atoms, 24 k-points, spin-polarised, 7 steps): 30 s on 16 vCPUs (AMD EPYC).", "r²SCAN single point with band energies, 2 runs (28 atoms, 96 k-points, spin-polarised): 43 s (bands at 15 k-points) and 73 s (bands at 66 k-points) on 16 vCPUs (AMD EPYC).", "Together these used 4.7 vCPU-hours."]}}